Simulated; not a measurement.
{"formula": "Zr6FePd2", "space_group": "P-62m", "property": "magnetic ground state among collinear orders", "method": {"name": "r²SCAN", "program": "dft", "known_error": "On metals of V to Ni other than oxides and halides in our tests, it told rightly whether a magnet has a net moment or is an antiferromagnet in 82 of 96, made strong magnets' net moments 14% too large on average, and gave moments to 13 of 22 that have no magnetic order. Its competing phases and elements may have used any of our builds. Put on one zero, their energies agreed within 0.13 meV per atom in nine of ten, but about one magnetic run in fifty ended in another state."}, "notes": ["r²SCAN puts the magnetic metals Cr, Fe and Co too low in energy beside many of their compounds, so one that has been made can seem unstable, most of all where that element is among its competing phases."], "values": {"magnetic_order": "none", "kind_of_order_is_decided_in_this_method": true, "net_moment_μB_per_formula_unit": 0.0}, "structure": {"cell": {"a": 7.83, "c": 3.32}, "sites": [["Zr", "3f", 0.4069, 0, 0], ["Zr", "3g", 0.7584, 0, 0.5], ["Fe", "1a", 0, 0, 0], ["Pd", "2d", "1/3", "2/3", 0.5]], "relaxed_in": "r²SCAN", "starting_structure": "a calculated one from the Alexandria database"}, "ground_state": {"method": "r²SCAN", "program": "dft", "energy_above_hull_meV_per_atom": 100}, "notes_on_the_results": {"notes": ["This is the lowest state found from 11 collinear starts. With the full k-points, and relaxed only where that promised a gain, this state lies within 0.1 meV per Fe of the state with weak moments."]}}